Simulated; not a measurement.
{"formula": "NdGaO3", "space_group": "Pnma", "property": "infrared spectrum", "method": {"name": "r²SCAN, from the harmonic vibrations at Γ and the Born charges", "program": "our DFT code", "known_error": "In our tests of r²SCAN on 200 measured infrared and Raman lines of 41 crystals, half of the frequencies were within 1.6% and nine in ten within 7%, soft ones worst, but no intensity was compared with a measurement; none of those tests used our PAW files with 4f in the core."}, "notes": ["By symmetry, the optical modes are 7Ag + 5B1g + 7B2g + 5B3g, seen in Raman spectra alone; 9B1u + 7B2u + 9B3u, seen in infrared spectra alone; and 8Au, seen in neither.", "Only a few kinds of bond are examined in naming a mode's motion, so it may also stretch others.", "The lines are at their harmonic, transverse frequencies. Stability away from Γ wasn't calculated. Intensities are areas, averaged over directions and for a mole of the formula as it's written. A relative one has the largest as 100, and is null where symmetry forbids the line. Brackets give the direction of the field that is absorbed. Only the main shares of the kinetic energy are given.", "The remaining notes are on the crystal's structure and ground state.", "Nd is calculated as trivalent, with its 4f electrons held in the core, so their moment and levels are left out. Its PAW file is pslibrary's, regenerated with an added f projector that was set by agreement with VASP.", "The gap in r²SCAN is usually too narrow, but the 4f levels that are left out, above all Pr's and Tb's, can really lie inside a wide gap, and make the real one narrower still."], "caution": "Some of these results are doubtful; see the notes after them.", "structure": {"cell": {"a": 5.516, "b": 7.721, "c": 5.433}, "sites": [["Nd", "4c", 0.0445, 0.25, 0.4893], ["Ga", "4a", 0, 0, 0], ["O", "4c", 0.4823, 0.25, 0.5802], ["O", "8d", 0.2117, 0.543, 0.7126]], "relaxed_in": "r²SCAN", "starting_structure": "a measured one from the Crystallography Open Database"}, "values": {"infrared_active_lines": 25, "strongest_line_cm-1": 281, "its_intensity_km_per_mol": 489, "total_intensity_km_per_mol": 4169, "highest_polar_longitudinal_frequency_cm-1": 649, "lines": [{"frequency_cm-1": 94, "symmetry": "Au", "relative_intensity": null, "raman_active": false, "kinetic_energy": "Nd 89%"}, {"frequency_cm-1": 98, "symmetry": "Ag", "relative_intensity": null, "raman_active": true, "kinetic_energy": "Nd 92%"}, {"frequency_cm-1": 112, "symmetry": "B2g", "relative_intensity": null, "raman_active": true, "kinetic_energy": "Nd 98%"}, {"frequency_cm-1": 119, "symmetry": "B1u (∥ c)", "relative_intensity": 0, "raman_active": false, "kinetic_energy": "Nd 78%, Ga 20%"}, {"frequency_cm-1": 120, "symmetry": "B3u (∥ a)", "relative_intensity": 2, "raman_active": false, "kinetic_energy": "Nd 76%, Ga 21%"}, {"frequency_cm-1": 147, "symmetry": "B3g", "relative_intensity": null, "raman_active": true, "kinetic_energy": "Nd 99%"}, {"frequency_cm-1": 150, "symmetry": "Ag", "relative_intensity": null, "raman_active": true, "kinetic_energy": "Nd 89%"}, {"frequency_cm-1": 156, "symmetry": "B2g", "relative_intensity": null, "raman_active": true, "kinetic_energy": "Nd 100%"}, {"frequency_cm-1": 166, "symmetry": "B2u (∥ b)", "relative_intensity": 3, "raman_active": false, "kinetic_energy": "Ga 78%"}, {"frequency_cm-1": 170, "symmetry": "Au", "relative_intensity": null, "raman_active": false, "kinetic_energy": "Ga 76%, O 16%"}, {"frequency_cm-1": 172, "symmetry": "B1g", "relative_intensity": null, "raman_active": true, "kinetic_energy": "Nd 92%"}, {"frequency_cm-1": 177, "symmetry": "B1u (∥ c)", "relative_intensity": 32, "raman_active": false, "kinetic_energy": "Nd 42%, Ga 40%, O 18%"}, {"frequency_cm-1": 179, "symmetry": "B3u (∥ a)", "relative_intensity": 25, "raman_active": false, "kinetic_energy": "Ga 44%, Nd 43%"}, {"frequency_cm-1": 180, "symmetry": "B2u (∥ b)", "relative_intensity": 33, "raman_active": false, "kinetic_energy": "Ga 41%, O 29%, Nd 29%"}, {"frequency_cm-1": 195, "symmetry": "Au", "relative_intensity": null, "raman_active": false, "kinetic_energy": "Ga 96%"}, {"frequency_cm-1": 204, "symmetry": "B1g", "relative_intensity": null, "raman_active": true, "kinetic_energy": "O 100%"}, {"frequency_cm-1": 231, "symmetry": "Ag", "relative_intensity": null, "raman_active": true, "kinetic_energy": "O 84%, Nd 16%"}, {"frequency_cm-1": 235, "symmetry": "B2g", "relative_intensity": null, "raman_active": true, "kinetic_energy": "O 100%"}, {"frequency_cm-1": 240, "symmetry": "B3u (∥ a)", "relative_intensity": 21, "raman_active": false, "kinetic_energy": "Ga 73%, O 26%"}, {"frequency_cm-1": 254, "symmetry": "B1u (∥ c)", "relative_intensity": 35, "raman_active": false, "kinetic_energy": "Ga 71%, O 21%"}, {"frequency_cm-1": 269, "symmetry": "Au", "relative_intensity": null, "raman_active": false, "kinetic_energy": "O 55%, Ga 45%"}, {"frequency_cm-1": 272, "symmetry": "B2u (∥ b)", "relative_intensity": 89, "raman_active": false, "kinetic_energy": "Ga 62%, O 38%"}, {"frequency_cm-1": 281, "symmetry": "B1u (∥ c)", "relative_intensity": 100, "raman_active": false, "kinetic_energy": "O 62%, Ga 34%"}, {"frequency_cm-1": 286, "symmetry": "B3u (∥ a)", "relative_intensity": 97, "raman_active": false, "kinetic_energy": "O 66%, Ga 28%"}, {"frequency_cm-1": 294, "symmetry": "B2u (∥ b)", "relative_intensity": 37, "raman_active": false, "kinetic_energy": "Ga 72%, O 26%"}, {"frequency_cm-1": 294, "symmetry": "B3u (∥ a)", "relative_intensity": 88, "raman_active": false, "kinetic_energy": "Ga 59%, O 30%"}, {"frequency_cm-1": 298, "symmetry": "Au", "relative_intensity": null, "raman_active": false, "kinetic_energy": "Ga 64%, O 35%"}, {"frequency_cm-1": 298, "symmetry": "Ag", "relative_intensity": null, "raman_active": true, "kinetic_energy": "O 100%"}, {"frequency_cm-1": 305, "symmetry": "B1u (∥ c)", "relative_intensity": 21, "raman_active": false, "kinetic_energy": "Ga 74%, O 20%"}, {"frequency_cm-1": 320, "symmetry": "B3u (∥ a)", "relative_intensity": 17, "raman_active": false, "kinetic_energy": "O 69%, Ga 24%"}, {"frequency_cm-1": 337, "symmetry": "B3g", "relative_intensity": null, "raman_active": true, "kinetic_energy": "O 99%"}, {"frequency_cm-1": 344, "symmetry": "Ag", "relative_intensity": null, "raman_active": true, "kinetic_energy": "O 97%"}, {"frequency_cm-1": 347, "symmetry": "B2u (∥ b)", "relative_intensity": 90, "raman_active": false, "kinetic_energy": "O 84%", "motion": "stretches Ga–O"}, {"frequency_cm-1": 353, "symmetry": "B1u (∥ c)", "relative_intensity": 5, "raman_active": false, "kinetic_energy": "O 78%, Ga 19%"}, {"frequency_cm-1": 355, "symmetry": "B1g", "relative_intensity": null, "raman_active": true, "kinetic_energy": "O 95%"}, {"frequency_cm-1": 362, "symmetry": "Au", "relative_intensity": null, "raman_active": false, "kinetic_energy": "O 91%"}, {"frequency_cm-1": 371, "symmetry": "B2g", "relative_intensity": null, "raman_active": true, "kinetic_energy": "O 98%"}, {"frequency_cm-1": 381, "symmetry": "B1u (∥ c)", "relative_intensity": 92, "raman_active": false, "kinetic_energy": "O 87%"}, {"frequency_cm-1": 398, "symmetry": "B1g", "relative_intensity": null, "raman_active": true, "kinetic_energy": "O 100%", "motion": "stretches Ga–O"}, {"frequency_cm-1": 399, "symmetry": "B3g", "relative_intensity": null, "raman_active": true, "kinetic_energy": "O 100%", "motion": "stretches Ga–O"}, {"frequency_cm-1": 404, "symmetry": "Ag", "relative_intensity": null, "raman_active": true, "kinetic_energy": "O 100%", "motion": "stretches Ga–O"}, {"frequency_cm-1": 434, "symmetry": "B3u (∥ a)", "relative_intensity": 8, "raman_active": false, "kinetic_energy": "O 89%"}, {"frequency_cm-1": 454, "symmetry": "B2g", "relative_intensity": null, "raman_active": true, "kinetic_energy": "O 99%"}, {"frequency_cm-1": 460, "symmetry": "B1u (∥ c)", "relative_intensity": 0, "raman_active": false, "kinetic_energy": "O 96%"}, {"frequency_cm-1": 463, "symmetry": "B3g", "relative_intensity": null, "raman_active": true, "kinetic_energy": "O 100%"}, {"frequency_cm-1": 475, "symmetry": "Ag", "relative_intensity": null, "raman_active": true, "kinetic_energy": "O 100%"}, {"frequency_cm-1": 524, "symmetry": "B2g", "relative_intensity": null, "raman_active": true, "kinetic_energy": "O 100%"}, {"frequency_cm-1": 534, "symmetry": "B3u (∥ a)", "relative_intensity": 9, "raman_active": false, "kinetic_energy": "O 88%"}, {"frequency_cm-1": 544, "symmetry": "Au", "relative_intensity": null, "raman_active": false, "kinetic_energy": "O 96%", "motion": "stretches Ga–O"}, {"frequency_cm-1": 551, "symmetry": "B2u (∥ b)", "relative_intensity": 2, "raman_active": false, "kinetic_energy": "O 97%", "motion": "stretches Ga–O"}, {"frequency_cm-1": 565, "symmetry": "B3u (∥ a)", "relative_intensity": 16, "raman_active": false, "kinetic_energy": "O 97%", "motion": "stretches Ga–O"}, {"frequency_cm-1": 573, "symmetry": "Au", "relative_intensity": null, "raman_active": false, "kinetic_energy": "O 97%", "motion": "stretches Ga–O"}, {"frequency_cm-1": 578, "symmetry": "B2u (∥ b)", "relative_intensity": 19, "raman_active": false, "kinetic_energy": "O 98%", "motion": "stretches Ga–O"}, {"frequency_cm-1": 597, "symmetry": "B1u (∥ c)", "relative_intensity": 11, "raman_active": false, "kinetic_energy": "O 98%", "motion": "stretches Ga–O"}, {"frequency_cm-1": 622, "symmetry": "B1g", "relative_intensity": null, "raman_active": true, "kinetic_energy": "O 97%", "motion": "stretches Ga–O"}, {"frequency_cm-1": 669, "symmetry": "B2g", "relative_intensity": null, "raman_active": true, "kinetic_energy": "O 100%", "motion": "stretches Ga–O"}, {"frequency_cm-1": 695, "symmetry": "B3g", "relative_intensity": null, "raman_active": true, "kinetic_energy": "O 100%", "motion": "stretches Ga–O"}]}, "ground_state": {"method": "r²SCAN", "program": "our DFT code", "energy_above_hull_meV_per_atom": 0, "magnetic_order_without_4f_moments": "none"}, "notes_on_the_results": {"notes": ["The second strongest line, at 286 cm⁻¹, is 97% as strong as the strongest, so a small error could make them change places.", "The Born charges, as means over directions and each element's atoms, are 4.06 for Nd, 3.34 for Ga and −2.47 for O.", "The remaining notes are on the crystal's structure and ground state.", "Learned potentials relaxed some other structures of this formula and put them higher, and DFT didn't calculate them, so one may still be lower."]}, "run_times": {"this_property": ["Our DFT code, r²SCAN DFPT Γ-point phonons, permittivity and Born charges with their ground state (20 atoms, 36 k-points, 144-point k-mesh for the field's response in a reduced basis): 14 min on 4 vCPUs (Intel Xeon 6975P-C)."]}}